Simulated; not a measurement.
{"formula": "BaGaAlTe4", "space_group": "P4/nbm", "property": "point defect", "of": {"defect": "Te vacancy"}, "method": {"name": "r²SCAN+rVV10 supercell at one k-point, searched from several starting structures in PBEsol, corrected for its size, and set against HSE06's band edges", "program": "VASP 6.6.1, with our DFT code for the band edges and the permittivity, and pydefect 0.10.1 for the correction", "known_error": "Seven anion vacancies' levels were 0.6 eV from measured ones on average; formation energies were 0.5 eV off for Schottky and Frenkel pairs, nearly all in halides, and a like calculation of neutral oxygen vacancies was 0.8 eV off."}, "notes": ["Charges from +2 to 0 were calculated, in a supercell of 56 atoms whose images lie 13.4 Å apart. There, at one mean-value k-point, away from Γ, VASP relaxed eight defect structures with PBEsol, and then, with r²SCAN+rVV10, the best at each charge that the defect held. A relaxation stops, often at its first step in the second functional, once it is predicted to gain under 4 meV more in the first or 8 meV in the second, and that gain is counted. One that runs out of steps may have up to 50 meV left. The size correction (after Kumagai and Oba) uses a static permittivity of 9.3 to 11.8 by axis.", "The remaining notes are on the crystal's structure and ground state.", "The gap in r²SCAN+rVV10 is typically 20 to 30% too narrow, by our tests.", "With spin–orbit coupling a gap in r²SCAN+rVV10 is usually too narrow, so it needn't be nearer the real one than the gap without."], "caution": "Some of these results are doubtful; see the notes after them.", "structure": {"origin_choice": 2, "cell": {"a": 8.511, "c": 6.724}, "sites": [["Ba", "2a", 0.25, 0.25, 0], ["Ga", "2c", 0.75, 0.25, 0], ["Al", "2d", 0.75, 0.25, 0.5], ["Te", "8m", 0.0812, 0.9188, 0.2525]], "relaxed_in": "r²SCAN+rVV10", "starting_structure": "a calculated one, made by putting other elements into a structure from the Materials Project or the Crystallography Open Database and relaxing it with the learned potential PET-OMat"}, "values": {"host_band_gap_eV": 1.67, "stable_charges": [2, 1, 0], "further_charges_may_be_stable": true, "transition_levels": [{"charges": "+2/+1", "above_valence_band_eV": 0.61, "below_conduction_band_eV": 1.05}, {"charges": "+1/0", "above_valence_band_eV": 0.79, "below_conduction_band_eV": 0.87}], "formation_energy_with_fermi_level_at_valence_band_top_eV": {"+2": 0.51, "+1": 1.12, "0": 1.91}, "formation_energy_with_fermi_level_in_mid_gap_eV": 1.91, "growth_for_these_energies": {"favours_the_defect": "most", "chemical_potentials_from_elements_at_0_K_eV": {"Te": -0.64}, "in_equilibrium_with": ["solid BaAl₂Te₄ from the Materials Project", "solid BaTe from the Materials Project", "solid GaTe from the Materials Project"]}, "opposite_growth": {"chemical_potentials_from_elements_at_0_K_eV": {"Te": 0.0}, "in_equilibrium_with": ["elemental Te"], "adds_to_formation_energy_eV": 0.64}, "unpaired_electrons": {"+2": 0, "+1": 1, "0": 0}, "capture_of_a_carrier": {"charge_before": 1, "captures": "electron", "zero_phonon_line_eV": 0.87, "relaxation_energy_eV": 0.59, "mean_phonon_energy_meV": 16, "huang_rhys_factor": 36.3, "classical_barrier_to_nonradiative_capture_eV": 0.03, "emission_peak_if_radiative_eV": null, "emission_width_at_300_K_eV": null}}, "ground_state": {"method": "r²SCAN+rVV10", "program": "our DFT code", "energy_above_hull_meV_per_atom": 0, "magnetic_order": "none"}, "notes_on_the_results": {"notes": ["Aligned by the mean electrostatic potential, HSE06's valence-band top lies 0.20 eV below r²SCAN+rVV10's, and its conduction-band bottom 0.17 eV above r²SCAN+rVV10's, whose gap is 1.29 eV with the supercell's settings. These values leave out spin–orbit coupling, which narrows the ground state's gap by 0.25 eV. Unless it is said below, a deep level stays put while those edges move, so its depth changes by that edge's shift.", "At a charge of +2, one Al atom nearby moves 1.4 Å away from the site, and then has 4 Te at 2.57 to 2.83 Å and 1 Ga at 3.04 Å. At a charge of +1, with one unpaired electron and 41% of the atoms' spin on one Ga, one Al atom nearby moves 1.4 Å away from the site, and then has 4 Te at 2.55 to 2.83 Å and 1 Ga at 3.10 Å. At a charge of 0, one Al atom nearby moves 1.4 Å away from the site, and then has 4 Te at 2.52 to 2.88 Å.", "At a charge of +1 the defect can capture an electron from the conduction-band bottom, which frees 0.87 eV. The atoms then move, by 5.4 amu^½ Å in mass-weighted distance, and give 0.59 eV to phonons, so the emission peaks at 0.28 eV. Of that relaxation, 0.07 eV is the correction for the cell's size, mostly for the ions' polarisation beyond it. The motion and its forces are only those within the cell. By the forces that set off that motion, the phonons' mean energy is 16 meV, and so the Huang–Rhys factor is 36. That makes the band 0.23 eV wide at half its height in the cold, and 0.42 eV at 300 K. The two states' parabolas cross 0.03 eV up, which is the classical barrier to capture without light. Any error in HSE06's gap passes into these energies. Stiff modes rule the phonons' mean energy, so the Huang–Rhys factor is a lower bound. By these energies so much of what the capture frees goes to phonons that it would hardly give light, so its peak and width are only for information. In our tests in GaN, this method's emission peaks were 0.15 to 0.9 eV too low.", "No run was made at a negative charge, since the search stops where PBEsol shows no level of the defect's own for more electrons, so such a state isn't ruled out.", "The charge +1 is stable by only 0.09 eV, which is within this method's error, so it may not be stable at all. Only the nearest neighbours are listed, so longer bonds may be left out."]}, "run_times": {"this_property": ["Our DFT code, r²SCAN single point, 2 runs (14 atoms): 13 s (24 k-points) and 21 s (72 k-points) on 4 vCPUs (AMD EPYC).", "Our DFT code, r²SCAN single point with band energies (14 atoms, 24 k-points, bands at 34 k-points): 16 s on 16 vCPUs (AMD EPYC).", "Our DFT code, r²SCAN single point with band energies, 2 runs (14 atoms, 24 k-points): 19 s (bands at 11 k-points) and 19 s (bands at 8 k-points) on 4 vCPUs (AMD EPYC).", "Our DFT code, HSE06 single point with band energies (14 atoms, 36 k-points, bands at 1 k-point): 3.0 min on 16 vCPUs (AMD EPYC).", "Our DFT code, r²SCAN single point with band energies (14 atoms, 54 k-points, bands at 4 k-points): 16 s on 4 vCPUs (AMD EPYC).", "Our DFT code, r²SCAN DFPT Γ-point phonons, permittivity and Born charges with their ground state (14 atoms, 54 k-points, further k-points of its own for the field's response): 78 s on 16 vCPUs (AMD EPYC).", "pydefect, finite-size charge corrections, 7 runs: 2 to 3 s each on 4 vCPUs, summing to 16 s.", "Its runs, timed or not, include those on the perfect crystal, and any on an element, but not those behind its hull of competing phases."]}}